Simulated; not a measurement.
{"formula": "Sr2MnTaO6", "space_group": "I4/mmm", "property": "altermagnetism and spin splitting", "method": {"name": "r²SCAN+U (U = 1.7 eV on Mn)", "program": "dft", "known_error": "Its classing of a given order agreed with a second analysis for all 137 antiferromagnets in our tests, so it is as sure as the calculated order and structure."}, "notes": ["These values belong to the calculated collinear order, which may well not be the real one, and another order would have others.", "The values leave out spin–orbit coupling.", "The remaining notes are on the crystal's structure and ground state.", "In our tests on oxides, the gap in r²SCAN with a U missed measured ones by 0.5 eV on average, and was about as often too wide as too narrow.", "r²SCAN+U can choose the wrong magnetic order, or give one to a crystal that really has none."], "structure": {"cell": {"a": 5.502, "c": 8.318}, "sites": [["Sr", "4d", 0, 0.5, 0.25], ["Mn", "2a", 0, 0, 0], ["Ta", "2b", 0, 0, 0.5], ["O", "4e", 0, 0, 0.2637], ["O", "8h", 0.2461, 0.2461, 0]], "relaxed_in": "r²SCAN+U (U = 1.7 eV on Mn)", "starting_structure": "a calculated one from the Materials Project"}, "values": {"is_altermagnet": false, "largest_spin_moment_within_a_sphere_μB": 3.29}, "ground_state": {"method": "r²SCAN+U", "program": "dft", "energy_above_hull_meV_per_atom": 7, "magnetic_order": "antiferromagnetic"}, "notes_on_the_results": {"notes": ["In the calculated order, spins are opposed in all of the Mn–Mn pairs at 5.50 Å and in half at 5.70 Å. The real crystal's pattern can be another.", "It isn't an altermagnet, since a translation takes one spin's atoms to the other's, which makes the two spins' bands the same at every k-point. None of the orders that were searched is one.", "The remaining notes are on the crystal's structure and ground state.", "The crystal lies 7 meV per atom above another structure of this formula, one from OQMD in space group P2_1/c."]}}